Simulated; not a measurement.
{"formula": "Li2Pb3Br8", "space_group": "C2/m", "property": "Bader charges", "method": {"name": "r²SCAN+rVV10, with Bader's analysis of the density", "program": "our DFT code", "known_error": "In our tests on over 100 crystals, our DFT code's and VASP's mean charges of an element differed by 0.01 e in the median, and by about 0.3 e at most, in perchlorates, where our DFT code's match a calculation with all the electrons."}, "notes": ["A Bader charge is not an oxidation state: in a salt it's usually smaller, and in an alloy it also counts how the atoms share the space.", "Our own script averages the atoms' charges, and gives any maximum of the density on a bond between two like atoms of a non-metal or metalloid to those atoms.", "The values leave out spin–orbit coupling.", "The remaining notes are on the crystal's structure and ground state.", "Without spin–orbit coupling, the gap in r²SCAN+rVV10 of a halide of Tl or Pb is typically about 10% too narrow.", "With spin–orbit coupling a gap in r²SCAN+rVV10 is usually too narrow, so it needn't be nearer the real one than the gap without."], "values": {"mean_charges_e": {"Li": 0.9, "Pb": 1.2, "Br": -0.68}, "mean_basin_volumes_Å3": {"Li": 4.0, "Pb": 25.2, "Br": 41.5}}, "structure": {"cell": {"a": 13.804, "b": 8.755, "c": 7.46, "beta": 111.16}, "sites": [["Li", "4i", 0.336, 0, 0.8851], ["Pb", "2a", 0, 0, 0], ["Pb", "4h", 0, 0.2645, 0.5], ["Br", "4i", 0.1323, 0, 0.7496], ["Br", "4i", 0.3656, 0, 0.2431], ["Br", "8j", 0.1297, 0.2516, 0.2511]], "relaxed_in": "r²SCAN+rVV10", "starting_structure": "a calculated one from the Alexandria database"}, "ground_state": {"method": "r²SCAN+rVV10", "program": "our DFT code", "energy_above_hull_meV_per_atom": 52, "magnetic_order": "none"}, "run_times": {"this_property": ["Our DFT code, r²SCAN+rVV10 single point with Bader charges (13 atoms, 105 k-points): 7 s on 16 vCPUs (AMD EPYC)."]}}